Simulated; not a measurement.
{"formula": "Mg3(AsO4)2", "space_group": "I-4", "property": "Bader charges", "method": {"name": "r²SCAN, with Bader's analysis of the density", "program": "our DFT code", "known_error": "In our tests on over 100 crystals, our DFT code's and VASP's mean charges of an element differed by 0.01 e in the median, and by about 0.3 e at most, in perchlorates, where our DFT code's match a calculation with all the electrons."}, "notes": ["Sites are numbered by element in the order of the structure's list, and are given only where an element's atoms differ by 0.05 e or more.", "A Bader charge is not an oxidation state: in a salt it's usually smaller, and in an alloy it also counts how the atoms share the space.", "Our own script averages the atoms' charges, and gives any maximum of the density on a bond between two like atoms of a non-metal or metalloid to those atoms.", "The remaining notes are on the crystal's structure and ground state.", "The gap in r²SCAN is typically 20 to 30% too narrow, by our tests."], "caution": "The crystal's structure or ground state is in some doubt; see the notes after the results.", "structure": {"cell": {"a": 6.799, "c": 18.843}, "sites": [["Mg", "2a", 0, 0, 0], ["Mg", "4e", 0, 0, 0.2712], ["Mg", "4f", 0, 0.5, 0.0224], ["Mg", "8g", 0.2437, 0.247, 0.374], ["As", "2b", 0, 0, 0.5], ["As", "2c", 0, 0.5, 0.25], ["As", "8g", 0.1541, 0.7519, 0.8744], ["O", "8g", 0.0064, 0.2769, 0.9456], ["O", "8g", 0.0101, 0.2034, 0.8096], ["O", "8g", 0.0414, 0.2705, 0.0976], ["O", "8g", 0.0479, 0.2191, 0.644], ["O", "8g", 0.051, 0.2923, 0.2951], ["O", "8g", 0.0598, 0.2096, 0.4569]], "relaxed_in": "r²SCAN", "starting_structure": "a calculated one from the Materials Project"}, "values": {"mean_charges_e": {"Mg": 1.78, "As": 2.84, "O": -1.38}, "charges_of_unlike_sites_e": {"As1": 2.88, "As2": 2.88, "As3": 2.82, "O1": -1.44, "O2": -1.35, "O3": -1.38, "O4": -1.33, "O5": -1.38, "O6": -1.38}, "mean_basin_volumes_Å3": {"Mg": 4.7, "As": 7.4, "O": 14.5}}, "ground_state": {"method": "r²SCAN", "program": "our DFT code", "energy_above_hull_meV_per_atom": 0, "magnetic_order": "none"}, "notes_on_the_results": {"notes": ["The remaining notes are on the crystal's structure and ground state.", "Only estimates put some other structures of this formula higher, so one may still be lower. They rest partly on a stored DFT result in our DFT code's r²SCAN+D3, shifted by a fit to the scale of our DFT code's r²SCAN, and partly on structures that a learned potential relaxed, and DFT didn't."]}, "run_times": {"this_property": ["Our DFT code, r²SCAN single point with Bader charges (39 atoms, 100 k-points): 27 s on 16 vCPUs (Intel Xeon)."]}}